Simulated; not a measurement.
{"formula": "BaFe2As2", "space_group": "I4/mmm", "property": "Bader charges", "method": {"name": "r²SCAN, with Bader's analysis of the density", "program": "our DFT code", "known_error": "In our tests on over 100 crystals, our DFT code's and VASP's mean charges of an element differed by 0.01 e in the median, and by about 0.3 e at most, in perchlorates, where our DFT code's match a calculation with all the electrons."}, "notes": ["A Bader charge is not an oxidation state: in a salt it's usually smaller, and in an alloy it also counts how the atoms share the space.", "Our own script averages the atoms' charges, and gives any maximum of the density on a bond between two like atoms of a non-metal or metalloid to those atoms.", "Electrons between the atoms, as in an electride, count as an atom's unless the density has a maximum there.", "The remaining notes are on the crystal's structure and ground state.", "In square sheets of Fe in tetrahedra, r²SCAN gives moments that are too large, and often a gap. Real crystals with such sheets are mostly metals, with smaller moments or, as in FeSe and LiFeAs, no magnetic order.", "r²SCAN can give a metal moments that are too large, or that the real one lacks, and can choose the wrong order."], "caution": "The crystal's structure or ground state is in some doubt; see the notes after the results.", "structure": {"cell": {"a": 4.038, "c": 13.198}, "sites": [["Ba", "2a", 0, 0, 0], ["Fe", "4d", 0, 0.5, 0.25], ["As", "4e", 0, 0, 0.3546]], "relaxed_in": "r²SCAN", "starting_structure": "a measured one from the Crystallography Open Database"}, "values": {"mean_charges_e": {"Ba": 1.35, "Fe": 0.53, "As": -1.2}, "mean_basin_volumes_Å3": {"Ba": 26.5, "Fe": 13.5, "As": 27.0}}, "ground_state": {"method": "r²SCAN", "program": "our DFT code", "energy_above_hull_meV_per_atom": 0, "magnetic_order": "antiferromagnetic"}, "notes_on_the_results": {"notes": ["The remaining notes are on the crystal's structure and ground state.", "Its volume ends 5% larger than in the measured structure from which it began, which is beyond the usual error.", "In its magnetic order, a distortion strains the crystal by up to 2.2%, which is averaged out in the structure that is given."]}, "run_times": {"this_property": ["Our DFT code, r²SCAN single point with Bader charges (10 atoms, 512 k-points, spin-polarised): 74 s on 16 vCPUs (Intel Xeon)."]}}